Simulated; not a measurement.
{"formula": "HfZrCu", "space_group": "P4/mmm", "property": "orbital make-up of the electronic states", "method": {"name": "r²SCAN, with Löwdin's projections of the states", "program": "our DFT code", "known_error": "In our tests on 61 crystals, our DFT code and VASP agreed within 0.05 eV on a centre and 1 point on a share nine times in ten, but another choice of orbitals often changes a share by 10 to 60% of itself, and typically moves a centre by 0.1 eV, or by 0.3 for an early metal's d and 0.7 for a metal's p."}, "notes": ["Our DFT code projects the states on free atoms' orbitals, made orthogonal by Löwdin's method, and our own script averages over energy, so counts and shares are approximate.", "A shell's centre is the mean energy of the middle 80% of its filled states, over all its element's atoms, and its marks are the means around their 10% and 90% points. Its count includes its share of the bonds, so a formally empty shell has one too.", "Energies are from the Fermi level, and states are counted down to −12 eV, or −17 for Hf 5d and Zr 4d. A shell may have gaps between its marks, so its centre is a mean and needn't be a level. Weight in a distant band can pull a mark far out, and the centre too.", "Densities of states are of both spins, and are converged to about 5%, except beside narrow peaks and in dips. Those at the Fermi level are averaged over about 0.1 eV, so beside a steep edge they take in its tail.", "The rest of the states lies in shells that aren't named, such as most elements' outer s, or in no orbital, as between the atoms. Most metals' empty p shells aren't projected on, so their neighbours' counts and shares take in part of that weight.", "These states are calculated without spin–orbit coupling, which would split Hf 5d."], "structure": {"cell": {"a": 3.187, "c": 11.176}, "sites": [["Hf", "2g", 0, 0, 0.3475], ["Zr", "2h", 0.5, 0.5, 0.1573], ["Cu", "1a", 0, 0, 0], ["Cu", "1d", 0.5, 0.5, 0.5]], "relaxed_in": "r²SCAN", "starting_structure": "a calculated one from the Open Quantum Materials Database"}, "values": {"filled_shells": {"Hf 5d": {"electrons_per_atom": 3.1, "centre_eV": -1.85, "lower_mark_eV": -4.2, "upper_mark_eV": -0.6}, "Zr 4d": {"electrons_per_atom": 3.2, "centre_eV": -1.74, "lower_mark_eV": -4.0, "upper_mark_eV": -0.5}, "Cu 3d": {"electrons_per_atom": 9.7, "centre_eV": -3.52, "lower_mark_eV": -4.1, "upper_mark_eV": -2.5}}, "states_at_the_fermi_level_per_eV_per_atom": 0.47, "mean_states_per_eV_per_atom_in_ranges_from_the_fermi_level": {"−1.5 to 0 eV": 0.95, "−0.3 to 0 eV": 0.4, "0 to 0.3 eV": 0.65, "0 to 1.5 eV": 0.8}, "shares_at_the_fermi_level_percent": {"Zr 4d": 33, "Hf 5d": 30, "Cu 3d": 5, "the rest": 33}, "states_at_the_fermi_level_per_eV_per_atom_of_its_element": {"Hf 5d": 0.42, "Zr 4d": 0.47, "Cu 3d": 0.068}}, "ground_state": {"method": "r²SCAN", "program": "our DFT code", "energy_above_hull_meV_per_atom": 0, "magnetic_order": "none"}, "notes_on_the_results": {"notes": ["Within 1.5 eV of the Fermi level the density of states, per eV and atom and averaged over about 0.1 eV, is highest (1.55) at −0.85 eV. It stays above half of that from −1.63 to −0.53 eV, which reaches beyond those 1.5 eV. Within 1.5 eV of the Fermi level it is lowest (0.39) at −0.15 eV."]}, "run_times": {"this_property": ["Our DFT code, r²SCAN single point with density of states (6 atoms, 484 k-points, 2,646-point k-mesh for the density of states): 44 s on 4 vCPUs (AMD EPYC)."]}}